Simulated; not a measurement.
{"material": "amorphous SiO₂/largely crystalline HfO₂ with an oxide layer of 50% Gd and 50% Yb", "family": "dipole layers between amorphous silica and largely crystalline hafnia", "design": {"dopant": "Gd", "codopant": "Yb", "share": 50}, "added_cations_1e14_per_cm2": {"Gd": 3.63, "Yb": 3.63}, "method": "Learned potentials made this structure. NEP89 quenched the two films, and PET-MAD relaxed them, and then, with every mass set to 25 u, melted the middle of the stack at 5000 K, held it at 3200 K for 4.5 ps, cooled it to 1400 K in 9 ps and then to 100 K, and relaxed it. r²SCAN in VASP at 420 eV (PAW, Γ point, dipole correction) then relaxed it for up to 12 steps, towards 0.12 eV/Å. Atoms tagged 0 stayed where the potentials put them, and those tagged 2 moved as one body. A threshold shift is the vacuum step of a blank, which is the same stack with a layer of HfO₂, less this stack's. The learned potential is poor for open 4f shells, so it melted Y in place of Gd, and only the DFT relaxation tells the two apart. There Gd is trivalent, with its 4f electrons held in the core, so their levels are left out of the gap. The learned potential is poor for open 4f shells, so it melted Lu in place of Yb, and only the DFT relaxation tells the two apart. There Yb is trivalent, with its 4f electrons held in the core, so their levels are left out of the gap. Our DFT code has no PAW file of Eu, Gd or Yb with 4f in the core, so VASP calculated these cells. The undoped ones are our DFT code's.", "check_against_measurements": "This method missed its check: for six elements, differences between mean shifts were 0.32 V off, where 0.25 was allowed and predicting no change gives 0.44. That supports a large change's direction, and not its size. The other quantities are unchecked. Measured with Gd alone, in other stacks: about −0.35 V from a cap of unknown dose, though +0.11 V without the gate's silicon overlayer (Caraveo-Frescas et al., Applied Physics Letters, 2012). No measured shift was compared for Yb.", "limits": "There is no silicon channel, gate metal or fixed charge, and the layer was put at the interface by hand. The potentials have no explicit long-range electrostatics. PET-MAD's energies favour large dipoles more than r²SCAN's do, so it probably exaggerates differences between layers. The slab's free faces can set its gap. The melt's height is fixed by an assumed volume for each oxide, which the added thickness mostly repeats.", "note": "This is one small glass. Its step scatters from glass to glass by 0.6 to 1.2 V, depending on the layer, so only the mean of many is a prediction. A state's shares are of its weight inside VASP's PAW spheres, and another division would give other shares.", "zero_of_the_shifts": "The blank only adds HfO₂ to HfO₂, which should shift nothing, yet its vacuum step lies 0.26 ± 0.05 V from that of the stack with no layer, for an unknown cause. So the zero of these shifts is unsure by about that much, and those from the blank were mostly more negative than the measured ones.", "threshold_shift_of_all_cells_V": {"mean": -0.424, "standard_error": 0.083, "cells": 128, "mean_from_the_stack_with_no_layer": -0.159}, "r2SCAN": {"vacuum_step_hafnia_less_silica_eV": -1.784, "slab_gap_eV": 3.726, "highest_filled_state_shares": {"Si": 0.01, "O": 0.91, "Hf": 0.0, "Gd": 0.01, "Yb": 0.07}, "lowest_empty_state_shares": {"Si": 0.0, "O": 0.13, "Hf": 0.87, "Gd": 0.01, "Yb": 0.0}, "threshold_shift_V": 0.932, "largest_force_left_eV_per_angstrom": 0.2, "dopants": {"Gd": {"effective_coordination_number": 4.93, "oxygen_bond_angstrom": 2.283, "share_of_its_oxygens_on_Si": 0.37, "share_of_its_oxygens_on_Hf": 0.68}, "Yb": {"effective_coordination_number": 5.31, "oxygen_bond_angstrom": 2.204, "share_of_its_oxygens_on_Si": 0.5, "share_of_its_oxygens_on_Hf": 0.56}}, "Si_O_Si_bridges": 41, "oxygens_on_one_Si": 14, "O_O_bonds": 0}, "structure_from_the_learned_potentials": {"cell_angstrom": [10.5, 10.5, 29.0], "elements": "Si O Si O O O O O O Si O O O O Si Si O Si O Si O O O O Si O Si Si O O Si O O Si Si Si O O O Si O Si O O O Si Si Si Si O O O O O O O O O O O Si Si O O Si O O Si O O O O O O O Hf Hf O O Hf O O O Hf O O Hf O Hf O O Hf O Hf O O Hf Hf O O Hf O O Hf O O O O Hf Hf Hf O O O O O Hf O Hf O O O O O O O O Hf Hf O O O Hf Hf Hf O O O O O O Hf Hf O Gd Yb O Gd Gd O O O O O O Yb O O O Gd O O Yb Yb", "tags": "00010100001101010001111001111001111101100101001000011001000111011110001111212111112121212121211111221211212122221112212222211211122122121222122211111111111111111111", "positions_angstrom": [[9.522, 5.212, 6.365], [1.116, 10.161, 7.576], [8.882, 2.516, 6.358], [1.393, 5.989, 12.393], [2.77, 6.05, 5.533], [1.279, 1.224, 14.878], [8.828, 3.955, 5.582], [6.67, 3.954, 8.931], [2.35, 8.626, 5.651], [1.227, 9.735, 5.986], [8.376, 5.485, 12.245], [7.882, 2.899, 12.21], [7.623, 1.512, 6.091], [4.646, 8.333, 9.983], [9.323, 7.994, 6.305], [3.422, 4.58, 9.108], [2.025, 3.406, 5.27], [4.542, 7.228, 8.816], [2.175, 1.933, 7.321], [2.625, 0.756, 11.46], [8.532, 0.888, 10.506], [0.114, 1.222, 9.035], [3.261, 2.088, 12.177], [5.944, 7.46, 7.997], [6.15, 8.318, 6.617], [3.528, 9.954, 11.707], [8.38, 7.083, 11.868], [9.712, 7.75, 9.428], [2.546, 0.868, 9.816], [8.635, 5.38, 7.733], [1.447, 2.0, 5.864], [9.638, 0.054, 13.685], [6.108, 1.993, 10.755], [10.29, 7.487, 16.688], [8.972, 4.057, 11.756], [0.71, 0.091, 13.807], [1.71, 0.561, 5.143], [4.211, 3.201, 9.468], [3.995, 7.505, 12.494], [3.375, 7.465, 6.101], [9.518, 6.581, 5.523], [7.514, 1.438, 11.57], [7.717, 8.217, 6.197], [4.516, 5.737, 9.377], [3.365, 7.484, 7.727], [2.111, 4.739, 6.247], [1.542, 6.297, 10.838], [8.258, 4.146, 8.708], [6.875, 0.624, 7.258], [3.033, 4.495, 7.542], [9.944, 7.774, 7.811], [6.862, 0.583, 12.741], [1.232, 0.646, 12.296], [5.924, 9.937, 6.71], [8.842, 2.826, 7.956], [9.906, 9.326, 9.771], [4.935, 7.755, 5.646], [0.576, 4.932, 6.745], [10.242, 9.147, 5.617], [0.205, 6.608, 9.982], [9.318, 0.241, 9.249], [5.734, 2.686, 9.32], [5.98, 1.523, 8.25], [8.345, 7.328, 10.237], [3.635, 8.39, 11.259], [8.991, 4.158, 10.13], [7.077, 7.709, 12.584], [1.67, 0.915, 8.473], [10.326, 1.927, 5.987], [8.086, 10.448, 8.103], [2.207, 4.96, 10.097], [2.29, 7.738, 10.601], [7.925, 10.464, 15.968], [6.528, 6.311, 18.164], [1.307, 4.676, 23.852], [3.056, 2.509, 19.636], [8.312, 6.121, 22.322], [1.163, 6.778, 16.174], [10.294, 0.983, 18.009], [10.061, 2.108, 19.624], [3.766, 6.689, 17.953], [9.68, 3.86, 18.964], [6.555, 2.285, 21.846], [8.274, 4.933, 18.064], [1.3, 2.232, 23.79], [9.592, 7.833, 12.642], [3.056, 3.528, 23.429], [8.386, 8.791, 19.697], [6.557, 3.535, 23.433], [3.119, 1.287, 18.083], [4.81, 9.926, 23.849], [4.507, 10.181, 18.577], [10.054, 7.528, 21.831], [4.885, 4.929, 18.709], [6.316, 8.964, 17.997], [1.277, 6.758, 20.089], [6.574, 7.717, 19.66], [5.981, 0.282, 15.894], [6.56, 10.255, 22.036], [8.313, 9.933, 23.847], [6.372, 2.15, 19.705], [3.06, 4.999, 22.037], [2.146, 4.231, 15.042], [2.847, 5.474, 16.314], [10.056, 10.254, 22.025], [1.357, 1.514, 20.232], [3.055, 2.278, 21.841], [4.823, 8.764, 20.013], [4.81, 0.87, 22.327], [10.06, 8.782, 23.415], [1.308, 0.866, 22.314], [10.049, 2.282, 21.835], [6.199, 1.021, 17.986], [2.882, 4.201, 18.572], [4.8, 3.462, 20.101], [8.308, 2.24, 23.798], [4.81, 6.117, 22.325], [5.701, 2.079, 15.047], [3.061, 8.78, 23.419], [6.57, 7.533, 21.84], [3.064, 7.526, 21.836], [3.062, 10.251, 22.028], [4.804, 4.678, 23.857], [5.577, 4.388, 13.537], [4.741, 4.455, 16.701], [1.309, 7.485, 23.784], [4.71, 1.005, 20.192], [3.126, 7.577, 19.671], [6.261, 4.206, 15.455], [8.32, 7.489, 23.797], [6.559, 5.006, 22.043], [8.041, 4.112, 16.33], [8.308, 0.874, 22.32], [1.309, 6.112, 22.318], [9.89, 7.458, 19.674], [4.803, 2.235, 23.803], [8.249, 1.232, 20.034], [4.815, 7.486, 23.795], [8.309, 4.683, 23.854], [10.059, 5.0, 22.033], [6.056, 9.018, 14.89], [6.565, 8.783, 23.425], [10.055, 3.529, 23.425], [1.311, 9.926, 23.84], [5.301, 2.345, 12.927], [5.494, 6.582, 13.475], [9.603, 6.493, 17.812], [1.646, 0.066, 16.981], [8.431, 10.24, 17.998], [2.625, 9.228, 18.697], [6.523, 6.191, 15.332], [8.352, 6.24, 20.139], [3.869, 6.656, 15.174], [4.232, 9.904, 16.589], [9.452, 7.796, 15.362], [0.727, 7.303, 13.905], [10.447, 8.768, 17.718], [6.745, 3.809, 18.729], [4.85, 6.287, 20.243], [1.518, 3.007, 13.469], [1.418, 9.222, 14.311], [10.344, 3.626, 12.399], [8.134, 9.164, 14.046], [5.379, 7.619, 16.429]]}, "structure_after_r2SCAN": {"cell_angstrom": [10.5, 10.5, 29.0], "elements": "Si O Si O O O O O O Si O O O O Si Si O Si O Si O O O O Si O Si Si O O Si O O Si Si Si O O O Si O Si O O O Si Si Si Si O O O O O O O O O O O Si Si O O Si O O Si O O O O O O O Hf Hf O O Hf O O O Hf O O Hf O Hf O O Hf O Hf O O Hf Hf O O Hf O O Hf O O O O Hf Hf Hf O O O O O Hf O Hf O O O O O O O O Hf Hf O O O Hf Hf Hf O O O O O O Hf Hf O Gd Yb O Gd Gd O O O O O O Yb O O O Gd O O Yb Yb", "tags": "00010100001101010001111001111001111101100101001000011001000111011110001111212111112121212121211111221211212122221112212222211211122122121222122211111111111111111111", "positions_angstrom": [[9.522, 5.212, 6.365], [1.116, 10.161, 7.576], [8.882, 2.516, 6.358], [1.343, 5.944, 12.372], [2.77, 6.05, 5.533], [1.135, 1.306, 14.76], [8.828, 3.955, 5.582], [6.67, 3.954, 8.931], [2.35, 8.626, 5.651], [1.227, 9.735, 5.986], [8.105, 5.534, 12.162], [7.722, 2.922, 12.19], [7.623, 1.512, 6.091], [4.587, 8.34, 9.983], [9.323, 7.994, 6.305], [3.407, 4.584, 9.108], [2.025, 3.406, 5.27], [4.542, 7.228, 8.816], [2.175, 1.933, 7.321], [2.564, 0.787, 11.434], [8.519, 0.929, 10.507], [0.115, 1.216, 9.043], [3.186, 2.12, 12.157], [5.944, 7.46, 7.997], [6.15, 8.318, 6.617], [3.418, 9.956, 11.701], [8.242, 7.13, 11.796], [9.668, 7.753, 9.419], [2.565, 0.888, 9.793], [8.635, 5.38, 7.733], [1.447, 2.0, 5.864], [9.512, 0.13, 13.545], [6.066, 1.94, 10.714], [10.139, 7.636, 16.611], [8.791, 4.114, 11.768], [0.585, 0.173, 13.676], [1.71, 0.561, 5.143], [4.202, 3.212, 9.476], [3.851, 7.502, 12.465], [3.375, 7.465, 6.101], [9.518, 6.581, 5.523], [7.457, 1.421, 11.555], [7.717, 8.217, 6.197], [4.499, 5.743, 9.395], [3.365, 7.484, 7.727], [2.111, 4.739, 6.247], [1.476, 6.283, 10.813], [8.258, 4.146, 8.708], [6.875, 0.624, 7.258], [3.033, 4.495, 7.542], [9.944, 7.774, 7.811], [6.81, 0.56, 12.729], [1.122, 0.704, 12.175], [5.924, 9.937, 6.71], [8.842, 2.826, 7.956], [9.876, 9.325, 9.785], [4.935, 7.755, 5.646], [0.576, 4.932, 6.745], [10.242, 9.147, 5.617], [0.117, 6.58, 9.991], [9.306, 0.248, 9.26], [5.72, 2.688, 9.302], [5.98, 1.523, 8.25], [8.257, 7.355, 10.164], [3.533, 8.402, 11.226], [8.958, 4.147, 10.15], [6.963, 7.825, 12.498], [1.67, 0.915, 8.473], [10.326, 1.927, 5.987], [8.086, 10.448, 8.103], [2.166, 4.96, 10.071], [2.196, 7.738, 10.558], [7.745, 10.554, 15.834], [6.356, 6.466, 18.095], [1.119, 4.889, 23.738], [2.872, 2.684, 19.526], [8.124, 6.334, 22.208], [1.015, 6.903, 16.144], [10.132, 1.186, 17.916], [9.88, 2.302, 19.521], [3.611, 6.838, 17.881], [9.539, 4.058, 18.872], [6.367, 2.498, 21.732], [8.109, 5.084, 17.98], [1.112, 2.446, 23.676], [9.495, 7.808, 12.564], [2.867, 3.741, 23.314], [8.198, 8.95, 19.591], [6.369, 3.748, 23.319], [2.957, 1.448, 18.003], [4.622, 10.14, 23.735], [4.332, 10.343, 18.48], [9.866, 7.741, 21.717], [4.742, 5.086, 18.643], [6.116, 9.116, 17.901], [1.095, 6.959, 19.993], [6.399, 7.891, 19.558], [5.805, 0.351, 15.774], [6.372, 10.468, 21.922], [8.124, 10.146, 23.733], [6.192, 2.301, 19.596], [2.872, 5.212, 21.923], [1.923, 4.353, 15.077], [2.685, 5.586, 16.312], [9.868, 10.467, 21.911], [1.171, 1.709, 20.135], [2.866, 2.491, 21.727], [4.648, 8.93, 19.912], [4.622, 1.083, 22.213], [9.872, 8.995, 23.301], [1.119, 1.08, 22.2], [9.86, 2.495, 21.721], [6.037, 1.175, 17.882], [2.713, 4.377, 18.462], [4.613, 3.6, 19.976], [8.12, 2.453, 23.684], [4.622, 6.33, 22.211], [5.585, 2.175, 14.976], [2.873, 8.993, 23.305], [6.382, 7.746, 21.726], [2.875, 7.74, 21.722], [2.874, 10.464, 21.914], [4.616, 4.892, 23.743], [5.436, 4.51, 13.508], [4.599, 4.567, 16.664], [1.121, 7.698, 23.67], [4.534, 1.167, 20.092], [2.957, 7.743, 19.571], [6.1, 4.293, 15.416], [8.131, 7.702, 23.683], [6.371, 5.219, 21.929], [7.866, 4.177, 16.306], [8.12, 1.087, 22.206], [1.121, 6.326, 22.204], [9.706, 7.631, 19.564], [4.614, 2.448, 23.688], [8.074, 1.432, 19.936], [4.627, 7.699, 23.681], [8.121, 4.896, 23.74], [9.87, 5.213, 21.919], [5.881, 9.067, 14.814], [6.377, 8.996, 23.311], [9.867, 3.742, 23.31], [1.122, 10.14, 23.725], [5.243, 2.48, 12.834], [5.4, 6.704, 13.454], [9.387, 6.664, 17.712], [1.497, 0.217, 16.852], [8.269, 10.436, 17.891], [2.472, 9.38, 18.601], [6.382, 6.266, 15.31], [8.174, 6.426, 20.047], [3.713, 6.736, 15.15], [4.047, 10.065, 16.499], [9.342, 7.95, 15.267], [0.633, 7.35, 13.827], [10.291, 8.912, 17.658], [6.606, 3.993, 18.728], [4.665, 6.46, 20.156], [1.42, 3.186, 13.402], [1.281, 9.294, 14.172], [10.114, 3.76, 12.542], [7.986, 9.28, 13.936], [5.221, 7.704, 16.381]]}, "run_times": ["melt and quench of 2 cells with the learned potential PET-MAD, 64 runs (164 atoms): 2,868 to 4,470 s each on 4 vCPUs (AMD EPYC, Intel Xeon).", "r²SCAN relaxation in VASP, 128 runs (164 atoms): 917 to 5,126 s each on 16 vCPUs (AMD EPYC, Intel Xeon).", "HSE06 single point in VASP, 4 runs (164 atoms): 1,371 to 2,022 s each on 16 vCPUs (AMD EPYC, Intel Xeon)."]}